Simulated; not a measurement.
{"formula": "GeAsTe2", "space_group": "Pmmm", "property": "orbital make-up of the electronic states", "method": {"name": "r²SCAN+rVV10, with Löwdin's projections of the states", "program": "our DFT code", "known_error": "In our tests on 61 crystals, our DFT code and VASP agreed within 0.05 eV on a centre and 1 point on a share nine times in ten, but another choice of orbitals often changes a share by 10 to 60% of itself, and typically moves a centre by 0.1 eV, or by 0.3 for an early metal's d and 0.7 for a metal's p."}, "notes": ["Our DFT code projects the states on free atoms' orbitals, made orthogonal by Löwdin's method, and our own script averages over energy, so counts and shares are approximate.", "A shell's centre is the mean energy of the middle 80% of its filled states, over all its element's atoms, and its marks are the means around their 10% and 90% points. Its count includes its share of the bonds, so a formally empty shell has one too.", "Energies are from the Fermi level, and states are counted down to −17 eV. A shell may have gaps between its marks, so its centre is a mean and needn't be a level. Weight in a distant band can pull a mark far out, and the centre too.", "Densities of states are of both spins, and are converged to about 5%, except beside narrow peaks and in dips. Those at the Fermi level are averaged over about 0.1 eV, so beside a steep edge they take in its tail.", "The rest of the states lies in shells that aren't named, such as most elements' outer s, or in no orbital, as between the atoms.", "These states are calculated without spin–orbit coupling, which would split Te 5p."], "structure": {"cell": {"a": 4.137, "b": 4.186, "c": 5.913}, "sites": [["Ge", "1a", 0, 0, 0], ["As", "1h", 0.5, 0.5, 0.5], ["Te", "1c", 0, 0, 0.5], ["Te", "1f", 0.5, 0.5, 0]], "relaxed_in": "r²SCAN+rVV10", "starting_structure": "a calculated one from the Alexandria database"}, "values": {"filled_shells": {"Ge 4s": {"electrons_per_atom": 1.8, "centre_eV": -7.9, "lower_mark_eV": -11.7, "upper_mark_eV": -1.8}, "Ge 4p": {"electrons_per_atom": 2.3, "centre_eV": -4.31, "lower_mark_eV": null, "upper_mark_eV": -1.3}, "As 4s": {"electrons_per_atom": 1.9, "centre_eV": -10.86, "lower_mark_eV": -13.7, "upper_mark_eV": -4.5}, "As 4p": {"electrons_per_atom": 3.3, "centre_eV": -3.64, "lower_mark_eV": -8.5, "upper_mark_eV": -0.5}, "Te 5s": {"electrons_per_atom": 1.8, "centre_eV": -11.83, "lower_mark_eV": -13.7, "upper_mark_eV": -6.7}, "Te 5p": {"electrons_per_atom": 4.0, "centre_eV": -3.65, "lower_mark_eV": -7.9, "upper_mark_eV": -1.3}}, "states_at_the_fermi_level_per_eV_per_atom": 0.48, "mean_states_per_eV_per_atom_in_ranges_from_the_fermi_level": {"−1.5 to 0 eV": 0.37, "−0.3 to 0 eV": 0.44, "0 to 0.3 eV": 0.51, "0 to 1.5 eV": 0.47}, "shares_at_the_fermi_level_percent": {"As 4p": 43, "Te 5p": 24, "Ge 4p": 19, "Te 5s": 6, "Ge 4s": 4, "As 4s": 1, "the rest": 3}, "states_at_the_fermi_level_per_eV_per_atom_of_its_element": {"Ge 4s": 0.067, "Ge 4p": 0.36, "As 4s": 0.022, "As 4p": 0.83, "Te 5s": 0.054, "Te 5p": 0.23}}, "ground_state": {"method": "r²SCAN+rVV10", "program": "our DFT code", "energy_above_hull_meV_per_atom": 109, "magnetic_order": "none"}, "notes_on_the_results": {"notes": ["Part of Ge 4p lies far down, among the s bands, which pull its lower mark down to −11.3 eV, so that isn't given as a value.", "Within 1.5 eV of the Fermi level the density of states, per eV and atom and averaged over about 0.1 eV, is highest (0.69) at −1.20 eV. Within 1.5 eV of the Fermi level it is lowest (0.14) at −0.75 eV.", "The remaining notes are on the crystal's structure and ground state.", "The crystal's structure is within 0.1 Å of space group P4/mmm.", "The crystal's relaxation began in space group Pmm2 with 4 atoms in the primitive cell, and ended within 0.03 Å of the higher symmetry of space group Pmmm."]}, "run_times": {"this_property": ["Our DFT code, r²SCAN+rVV10 single point with density of states (4 atoms, 486 k-points, 2,816-point k-mesh for the density of states): 21 s on 16 vCPUs (AMD EPYC)."]}}